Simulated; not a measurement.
{"step": "SiH2N(CH3)2* → SiHN(CH3)2* + H*", "face": "hexagonal MoSi₂(10-11)", "about": "Part of a network of reactions for the thermal atomic layer deposition of MoSi2 on itself. The slab was cut from the crystal at rev-vdW-DF2's lattice (a = 4.612, c = 6.600 Å), and is 6.8 Å thick, with its lowest 45% of atoms held and Si outermost. In rev-vdW-DF2 it had the lowest surface energy, by only 0.7%, of 24 endings of 6 low-index faces that aren't polar, each in its smallest cell, at chemical potentials midway between those of the film's equilibria with its two neighbouring solids. In rev-vdW-DF2's tests of this slab with Cl, CO and an adatom, a finer k-mesh than the energies' moved an energy of adsorption by up to 0.02 eV (1.5%), a wider cell (where the site was the same) by 0.02 eV (1.3%), and more held layers by 0.03 eV (2.0%), where the percentages are of those energies' mean size. The solid MoSi2 of a cycle's reactions is the usual form, against which this one's static energy is +0.028 eV an atom in rev-vdW-DF2. The film is taken to be this form of the crystal, though it may grow in another, or be amorphous.", "method": "Plane-wave PAW DFT in our DFT code. rev-vdW-DF2 made the structures and vibrations, from starts that learned potentials proposed, and r²SCAN+rVV10, optB88-vdW and RPBE are single points on those structures. optB88-vdW is close kin to rev-vdW-DF2, so their agreement shows little, and RPBE has no dispersion, so it binds large fragments too weakly. A star marks what is adsorbed. Each fragment is alone in its cell on a clean face, where a film that grows is crowded and rough. Energies are electronic, with no zero-point energy unless they say so. The slab is Mo18Si42, with its lowest 27 atoms held, in a cell of 1.07 nm² by 25 Å, with a dipole correction. Its k-mesh is 2×2 shifted for structures and 3×3 for energies, which are extrapolated from a Gaussian smearing of 0.2 eV. Each energy had a search for lower electronic states. rev-vdW-DF2's also tested for a magnet, and the other methods have spin only where it found one. Wavenumbers are with the slab held still, so by the reduced mass the stretch of a bond to one of its atoms is too low, by up to about half where that atom is much the lighter. Reactants and products are each at their lowest found, and apart, from runs that aren't among those timed here. Atoms count as bonded within 1.22 times the sum of their covalent radii plus 0.1 Å, and hollows of different stacking aren't told apart.", "search": "The learned potential PET-MAD began 18 scans and 40 guesses with the bonds half made, and refined the lowest, which it also tried at 24 other places. Another learned potential climbed from 32 copies of the lowest tops. DFT tried 4 of the lowest paths, and a lower one may exist. Moves between sites and conformers are taken to be faster than the step. One calculator jumped between all these structures, which is the likely cause of any warning on its trajectory's energy.", "known_errors": ["Against 15 barriers of small molecules on Ru, Rh, Ir and NiAl, derived from measurements (three are those of functionals that match molecular beams, one of them RPBE), the mean absolute error was 0.41 eV (46% of the mean size) in rev-vdW-DF2, 0.50 (55%) in r²SCAN+rVV10, 0.35 (39%) in optB88-vdW and 0.16 (18%) in RPBE. On average rev-vdW-DF2 put the 7 from the gas 0.56 eV (77%) too low, the 5 splittings on the surface 0.29 eV (31%) too low and the 3 recombinations 0.28 eV (22%) too high. In rev-vdW-DF2, 29 differences between them of over 0.2 eV (0.87 on average) were 58% off, and 86% had the right sign. So rev-vdW-DF2 missed our pass mark (0.2 eV and 25%, with differences under 50% off and 85% right in sign). RPBE met it. Trends between faces are barely tested. No measured case had a halogen, a precursor or a large ligand, or was on Mo or a silicide.", "A random 162 steps were searched again on PET-MAD alone, about three times as hard and from another seed. In rev-vdW-DF2 its top was over 0.1 eV lower (about 14% of a typical barrier) in 24, and that much higher in 11. Only 10 of the lower ones were converged saddles that lead to the products, and those were at most 0.5 eV lower.", "As a test of the program alone, VASP made r²SCAN+rVV10 single points on the same structures for 1099 steps of smaller fragments without spin. Its barriers differed from our DFT code's by a mean 0.004 eV (0.6% of their mean size), and by at most 0.03."], "outcome": "The top is a saddle that was converged on DFT's forces, with a negative curvature along its mode. DFT relaxations from its two sides gave the structures before and after it. Those could stop at 0.05 eV/Å, so either may be a shelf and no true minimum.", "top_above_the_reactants_eV": {"rev-vdW-DF2": 0.04, "r²SCAN+rVV10": 0.06, "optB88-vdW": 0.05, "RPBE": 0.03, "range": "0.03 eV, of values near zero (0.02 eV without RPBE)"}, "reaction_energy_eV": {"rev-vdW-DF2": -0.53, "r²SCAN+rVV10": -0.56, "optB88-vdW": -0.51, "RPBE": -0.51, "range": "0.05 eV, 9% of their mean size (0.05 eV without RPBE)", "signs": "agree"}, "rates": {"about": "By transition-state theory, at kT/h over the highest in free energy of the top and the two sides, with no tunnelling, diffusion or count of equivalent paths. Where two fragments meet, a constant is per site, and is to be multiplied by both coverages. The adsorbate's atoms vibrate harmonically on a rigid slab, with imaginary modes and those under 50 cm⁻¹ raised to that, which understates the entropy of what is loosely bound.", "°C": [200, 300, 400], "forward": {"rev-vdW-DF2_zero_point_change_to_the_top_eV": -0.06, "rev-vdW-DF2_prefactor_over_the_top_at_300_°C_per_s": "1.2e+13", "log10_rate_constant_per_s": {"rev-vdW-DF2": [13.0, 13.1, 13.1], "r²SCAN+rVV10": [13.0, 13.1, 13.1], "optB88-vdW": [13.0, 13.1, 13.1], "RPBE": [13.0, 13.1, 13.1], "range": [0.0, 0.0, 0.0], "range_without_RPBE": [0.0, 0.0, 0.0]}}, "backward": {"rev-vdW-DF2_zero_point_change_to_the_top_eV": -0.05, "rev-vdW-DF2_prefactor_over_the_top_at_300_°C_per_s": "1.9e+13", "log10_rate_constant_per_s": {"rev-vdW-DF2": [7.3, 8.4, 9.2], "r²SCAN+rVV10": [7.1, 8.2, 9.1], "optB88-vdW": [7.6, 8.7, 9.4], "RPBE": [7.6, 8.6, 9.4], "range": [0.5, 0.5, 0.3], "range_without_RPBE": [0.5, 0.5, 0.3]}}}, "in_rev-vdW-DF2": {"apart": {"SiH2N(CH3)2*": "N to 1 Si; Si to 2 Mo and 2 Si; H to 1 Mo", "SiHN(CH3)2*": "N to 1 Si; Si to 2 Mo and 3 Si", "H*": "H to 1 Mo and 1 Si"}, "along_the_path": {"before": {"eV_against_the_top_on_the_structures_mesh": -0.04, "parting_Si10–H11_Å": 1.74, "bonded": "N to 1 Si; Si to 2 Mo and 2 Si; H to 1 Mo"}, "top": {"eV_against_the_top_on_the_structures_mesh": 0.0, "parting_Si10–H11_Å": 2.15, "bonded": "N to 1 Si; Si to 2 Mo and 2 Si; H to 1 Mo"}, "after": {"eV_against_the_top_on_the_structures_mesh": -0.11, "parting_Si10–H11_Å": 2.87, "bonded": "N to 1 Si; Si to 2 Mo and 1 Si; H to 1 Mo and 1 Si"}}, "at_the_top": {"bonds_to_the_slab_Å": {"N5–Si(s)": [1.92], "Si10–Mo(s)": [2.47, 2.77], "Si10–Si(s)": [2.78, 2.91], "H11–Mo(s)": [1.76]}, "own_bonds_Å": {"C1–N5": 1.49, "N5–C6": 1.49, "N5–Si10": 1.98, "Si10–H12": 1.5}, "bader_charge_e": -0.54, "bader_charges_e": {"C1": 0.27, "N5": -1.48, "C6": 0.27, "Si10": 1.15}, "work_function_eV": {"clean": 5.07, "with_it": 3.98}, "d_band_centre_of_the_bonded_atoms_when_clean_eV": -0.19, "largest_move_of_a_slab_atom_Å": 0.88, "wavenumbers_cm-1": "385i 104 128 164 203 212 223 254 282 306 346 357 465 487 576 835 853 987 1072 1082 1142 1188 1376 1403 1421 1424 1443 1446 1782 2062 2929 2938 3003 3006 3024 3043", "structure_Å": "C1 0.00 0.00 2.59; H2 -0.95 0.01 3.14; H3 0.83 -0.11 3.30; H4 0.10 0.95 2.05; N5 0.00 -1.15 1.64; C6 -0.18 -2.39 2.44; H7 0.70 -2.52 3.09; H8 -1.09 -2.31 3.06; H9 -0.28 -3.26 1.78; Si10 1.69 -1.15 0.58; H11 1.18 0.94 0.51; H12 2.53 -1.22 1.83; Si(s) -1.28 -1.01 0.22; Mo(s) 2.96 -2.24 -1.62; Mo(s) 1.66 0.61 -1.15; Si(s) 4.10 -0.03 -0.59; Si(s) 0.83 -3.49 -0.65"}}, "doubts": ["Some of these results are doubtful; see the notes after them."], "notes_on_the_results": {"doubts": ["SiH2N(CH3)2* moves an atom of the slab by 0.89 Å, so it doesn't simply lie on the face as that was cut.", "The top moves an atom of the slab by 0.88 Å, so it doesn't simply lie on the face as that was cut."]}, "run_times": ["a search for a fragment's poses with the learned potential PET-MAD (72 atoms): 408 s on 16 vCPUs (Intel Xeon).", "a search for a step's saddles with the learned potential PET-MAD (72 atoms): 898 s on 16 vCPUs (AMD EPYC).", "rev-vdW-DF2 search for a saddle and its ends in our DFT code, with the learned potential PET-MAD choosing the steps, 2 runs (72 atoms): 343 to 677 s each on 16 vCPUs (AMD EPYC, Intel Xeon).", "rev-vdW-DF2 relaxation of a slab in our DFT code (60 atoms): 35 s on 16 vCPUs (Intel Xeon).", "rev-vdW-DF2 single point on a slab in our DFT code, with a search for lower electronic states, 3 runs (60 to 72 atoms): 21 to 159 s each on 16 vCPUs (AMD EPYC, Intel Xeon).", "r²SCAN+rVV10 single point on a slab in our DFT code, with a search for lower electronic states, 2 runs (60 to 72 atoms): 94 to 167 s each on 16 vCPUs (Intel Xeon).", "optB88-vdW single point on a slab in our DFT code, with a search for lower electronic states, 2 runs (60 to 72 atoms): 38 to 65 s each on 16 vCPUs (AMD EPYC, Intel Xeon).", "RPBE single point on a slab in our DFT code, with a search for lower electronic states, 2 runs (60 to 72 atoms): 20 to 33 s each on 16 vCPUs (AMD EPYC, Intel Xeon).", "searches for saddles and their ends with a learned potential, and not DFT (72 atoms): 41 s on one shared H100.", "rev-vdW-DF2 force constants of an adsorbate by finite differences in our DFT code, 2 runs (72 atoms): 414 to 425 s each on 16 vCPUs (AMD EPYC)."]}